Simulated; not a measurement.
{"formula": "SrCdAs2O7", "space_group": "P-1", "property": "Bader charges", "method": {"name": "r²SCAN, with Bader's analysis of the density", "program": "our DFT code", "known_error": "In our tests on over 100 crystals, our DFT code's and VASP's mean charges of an element differed by 0.01 e in the median, and by about 0.3 e at most, in perchlorates, where our DFT code's match a calculation with all the electrons."}, "notes": ["Sites are numbered by element in the order of the structure's list, and are given only where an element's atoms differ by 0.05 e or more.", "A Bader charge is not an oxidation state: in a salt it's usually smaller, and in an alloy it also counts how the atoms share the space.", "Our own script averages the atoms' charges, and gives any maximum of the density on a bond between two like atoms of a non-metal or metalloid to those atoms.", "The remaining notes are on the crystal's structure and ground state.", "The gap in r²SCAN is typically 20 to 30% too narrow, by our tests."], "structure": {"cell": {"a": 5.798, "b": 7.157, "c": 7.49, "alpha": 100.93, "beta": 90.22, "gamma": 98.94}, "sites": [["Sr", "2i", 0.1847, 0.274, 0.4365], ["Cd", "2i", 0.1838, 0.1678, 0.9004], ["As", "2i", 0.2935, 0.6693, 0.8856], ["As", "2i", 0.3179, 0.7796, 0.3215], ["O", "2i", 0.0914, 0.8155, 0.8753], ["O", "2i", 0.1066, 0.9155, 0.3217], ["O", "2i", 0.2144, 0.4465, 0.7696], ["O", "2i", 0.2646, 0.6357, 0.4719], ["O", "2i", 0.2895, 0.6204, 0.1081], ["O", "2i", 0.4081, 0.1029, 0.6598], ["O", "2i", 0.4343, 0.2244, 0.1427]], "relaxed_in": "r²SCAN", "starting_structure": "a calculated one from the Materials Project"}, "values": {"mean_charges_e": {"Sr": 1.7, "Cd": 1.41, "As": 2.81, "O": -1.25}, "charges_of_unlike_sites_e": {"O1": -1.24, "O2": -1.26, "O3": -1.24, "O4": -1.29, "O5": -1.25, "O6": -1.23, "O7": -1.23}, "mean_basin_volumes_Å3": {"Sr": 17.0, "Cd": 14.4, "As": 7.6, "O": 14.8}}, "ground_state": {"method": "r²SCAN", "program": "our DFT code", "energy_above_hull_meV_per_atom": 0, "magnetic_order": "none"}, "run_times": {"this_property": ["Our DFT code, r²SCAN single point with Bader charges (22 atoms, 144 k-points): 22 s on 16 vCPUs (AMD EPYC)."]}}